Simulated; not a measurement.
{"formula": "Ba3La4O9", "space_group": "R3", "property": "second-order optical susceptibility", "method": {"name": "r²SCAN perturbation theory to third order, for the electrons at low frequency with the ions held", "program": "The DFT code, with our own scripts for the figures over directions", "known_error": "In our tests on 17 crystals with gaps over 1.5 eV in r²SCAN, a main entry was typically 15% from the one measured with infrared light and at worst 3 times it, in NaNO₂, and small entries were far rougher."}, "notes": ["The response has local fields but no excitons, and keeps r²SCAN's own gap, which is about 3.3 eV on its k-mesh, though a mesh can miss the band edges.", "d is half of χ⁽²⁾, in Voigt's notation with x along a and z along c. Symmetry, and Kleinman's at low frequency, gives the entries that aren't listed, and all change sign in the inverted crystal.", "A powder's d is Kurtz and Perry's root mean square over orientations, which ignores phase matching. The largest d is a size, without its sign.", "Miller's ratio is the powder's d over the cube of the mean linear susceptibility.", "The remaining notes are on the crystal's structure and ground state.", "The gap in r²SCAN is typically 20 to 30% too narrow, by our tests."], "values": {"powder_d_pm_per_V": 1.93, "largest_d_with_pump_and_harmonic_polarised_alike_pm_per_V": 2.77, "light_polarised_for_that_d": "at θ = 88° from z and φ = −2° from x", "d_pm_per_V": {"d11": -2.75, "d33": 0.67, "d22": -0.26, "d31": -0.1}, "refractive_indices_for_light_polarised": {"across c": 1.995, "along c": 1.983}, "miller_ratio_pm_per_V": 0.074}, "structure": {"cell": {"a": 6.364, "c": 27.08}, "sites": [["Ba", "3a", 0, 0, 0], ["Ba", "3a", 0, 0, 0.1722], ["Ba", "3a", 0, 0, 0.5729], ["La", "3a", 0, 0, 0.305], ["La", "3a", 0, 0, 0.4324], ["La", "3a", 0, 0, 0.7401], ["La", "3a", 0, 0, 0.8691], ["O", "9b", 0.0183, 0.6154, 0.0333], ["O", "9b", 0.0732, 0.3376, 0.92], ["O", "9b", 0.0776, 0.7357, 0.4791]], "relaxed_in": "r²SCAN", "starting_structure": "a calculated one from the Alexandria database"}, "ground_state": {"method": "r²SCAN", "program": "dft", "energy_above_hull_meV_per_atom": 55, "magnetic_order": "none"}, "run_times": {"this_property": ["r²SCAN DFPT Raman tensors and χ⁽²⁾ with their ground state (16 atoms, 3×3×3 k-mesh, 4×4×4 k-mesh for the density and further k-points of its own for the field's response): 82 s on 16 vCPUs (AMD EPYC)."]}}